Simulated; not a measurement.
{"formula": "YAgAu", "space_group": "Cmcm", "property": "electric field gradients and quadrupole couplings", "method": {"name": "r²SCAN", "program": "dft", "known_error": "These runs use's own PAW data, which differ from the ground state's."}, "notes": ["The gradients are for atoms at rest. Vzz is the tensor's principal value of largest size. A coupling is the size of eQVzz/h, for the isotope's tabulated quadrupole moment Q (Stone, IAEA, INDC(NDS)-0833, 2021).", "Spin–orbit coupling is left out, which can move the gradients at and beside Au. In our tests it moved some heavy elements' by next to nothing, and Bi's in Bi₂Se₃ by over half."], "caution": "Some of these results are doubtful; see the notes after them.", "values": {"sites": {"Y": {"Vzz_1e21_V_per_m2": 0.52, "asymmetry": 0.6}, "Ag": {"Vzz_1e21_V_per_m2": -1.72, "asymmetry": 0.52}, "Au": {"Vzz_1e21_V_per_m2": -13.7, "asymmetry": 0.43, "Vzz_axis": "along b (along its bonds to Ag and Y)", "isotope": "197Au", "quadrupole_coupling_size_MHz": 181, "highest_NQR_line_MHz": 93.3}}}, "structure": {"cell": {"a": 5.253, "b": 9.096, "c": 5.285}, "sites": [["Y", "4c", 0, 0.2404, 0.25], ["Ag", "4c", 0, 0.5704, 0.25], ["Au", "4c", 0, 0.9053, 0.25]], "relaxed_in": "r²SCAN", "starting_structure": "a calculated one from the Open Quantum Materials Database"}, "ground_state": {"method": "r²SCAN", "program": "dft", "energy_above_hull_meV_per_atom": 0, "magnetic_order": "none"}, "notes_on_the_results": {"notes": ["By Löwdin's projections in the DFT code, Au's d orbitals hold 9.61 electrons, and dxy + dx²−y² − (dxz + dyz)/2 − dz² is +0.01, with z along the axis of Vzz. These counts move charge from anions to cations, so they compare only between sites with like neighbours, and to about 0.03 electron. A positive imbalance makes Vzz more positive, but uneven p orbitals, which aren't counted, often outweigh it.", "The gradient at Au is less sure than the known error says. Those of linear gold(I) were 11 to 38% too small, and those of square-planar gold(III) up to 1.9 mm/s off, most of all where the measured one is near zero.", "At Y and Ag, a coarser mesh of k-points may change the gradient by up to a quarter, or by 0.04 × 10²¹ V/m² where it is small."]}, "run_times": {"this_property": ["r²SCAN single point with electric field gradients (6 atoms, 3,328 k-points): 51 s on 4 vCPUs (Intel Xeon).", "r²SCAN single point with electric field gradients on a coarser k-mesh as a check (6 atoms, 1,600 k-points): 73 s on 4 vCPUs (Intel Xeon).", "r²SCAN single point (6 atoms, 672 k-points): 26 s on 4 vCPUs (AMD EPYC).", "Together these used 10 vCPU-minutes."]}}